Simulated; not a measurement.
{"material": "amorphous Ge₀.₈Sc₀.₂O₁.₉ on 4H-SiC", "family": "amorphous insulators on GaN and silicon carbide", "design": {"channel": "4H-SiC", "host": "Ge", "guest": "Sc", "share": 0.2, "nitrogen": 0}, "what": "one periodic stack of amorphous Ge₀.₈Sc₀.₂O₁.₉ and 4H-SiC(0001), with two interfaces", "formula": "Sc8C120Ge32H24O88Si120", "method": "Quenched from the melt with the learned potential PET-MAD, and partly relaxed in r²SCAN with the channel's inner planes held. The barriers use this stack's line-up, HSE06 edges for the channel, and dielectric-dependent PBE0 edges for the vibrating glass. The channel is two mirrored halves, whose backs are capped with hydrogen and face each other across a gap.", "check_against_measurements": {"summary": "Barriers for holes were compared with 18 photoemission values from three groups, mostly of simple oxides on GaN. A change of insulator within one group's values was 0.63 eV off, against 1.03 eV for predicting no change, but among the metal oxides alone it was hardly better than predicting no change. Barriers for electrons failed the same check (1.6 eV off, no better than no change), and oxynitrides, the interface's own dipole and the other properties are unchecked.", "properties": {"barrier for holes": {"bar": "missed, with an error in a change of 0.63 eV, where 0.5 was allowed and predicting no change gives 1.03", "least_change_taken_as_resolved": "0.65 eV"}}, "failed": {"barrier for electrons": "an error in a change of 1.63 eV, against a bar of 0.50 and 1.60 for predicting no change"}}, "known_limit": "Against 12 measured cases on GaN and SiC, ten of this method's conduction edges were within about 0.8 eV, as often high as low. MgO's was about 3 eV too low, and that of an oxide of Al and Ti 1.5 eV too high. So a change in the barrier for electrons between insulators was no better than predicting none.", "caveats": ["By our own rule, a cell is partly crystallised if its cations' strongest Bragg peak is over half a perfect crystal's. Glassy ones have 0.15 to 0.4 of it, and some lie between.", "The hybrid's gaps of these glasses can miss those of real films by about 2 eV either way. Silica's is 9.9 eV against a measured 8.9 (Afanas'ev and Stesmans, 2000), and MgO's barriers on GaN are 2.3 eV for holes and 0.1 for electrons, against a measured 1.2 and 2.8 (Supardan and colleagues, 2019)."], "quench_ps": 13.8, "partly_crystallised": false, "strongest_bragg_peak_of_the_cations": 0.244, "barriers_ev": {"electrons": -0.742, "holes": 3.88}, "r2scan_gap_at_one_k_point_ev": 0.74, "largest_force_left_ev_angstrom": 0.053, "structure_from_learned_potential": {"lattice_angstrom": [[9.228, 5.328, 0.0], [-9.228, 5.328, 0.0], [0.0, 0.0, 48.986]], "sites_fractional": [["Si", 0.9931, 0.5055, 0.5593], ["Si", 0.1657, 0.8327, 0.5588], ["Si", 0.9987, 0.002, 0.5593], ["Si", 0.1611, 0.3388, 0.561], ["Si", 0.3352, 0.6709, 0.5577], ["Si", 0.3279, 0.1629, 0.5608], ["Si", 0.499, 0.4985, 0.5608], ["Si", 0.6719, 0.8437, 0.5604], ["Si", 0.4941, 0.9961, 0.561], ["Si", 0.6625, 0.3372, 0.56], ["Si", 0.8328, 0.6702, 0.5586], ["Si", 0.8372, 0.1757, 0.5605], ["C", 0.1654, 0.6669, 0.5459], ["C", 0.3317, 0.0009, 0.5465], ["C", 0.1654, 0.1714, 0.5479], ["C", 0.3328, 0.5005, 0.5476], ["C", 0.5028, 0.837, 0.5463], ["C", 0.4945, 0.3316, 0.5471], ["C", 0.6641, 0.6699, 0.5477], ["C", 0.8355, 0.0071, 0.5464], ["C", 0.6639, 0.1675, 0.5488], ["C", 0.828, 0.5016, 0.5455], ["C", 0.0007, 0.8363, 0.5462], ["C", 0.9993, 0.3404, 0.5465], ["Si", 0.1661, 0.6664, 0.5078], ["Si", 0.3333, 0.0005, 0.5083], ["Si", 0.1665, 0.1678, 0.5088], ["Si", 0.3331, 0.4995, 0.5085], ["Si", 0.5011, 0.8345, 0.5081], ["Si", 0.4988, 0.3328, 0.5085], ["Si", 0.6657, 0.6671, 0.5087], ["Si", 0.8336, 0.0013, 0.5082], ["Si", 0.6659, 0.1665, 0.5091], ["Si", 0.8323, 0.4999, 0.5078], ["Si", 0.0003, 0.8339, 0.508], ["Si", 1.0, 0.3345, 0.5083], ["C", 0.1667, 0.5, 0.4953], ["C", 0.3333, 0.8333, 0.4953], ["C", 0.1667, 1.0, 0.4953], ["C", 0.3333, 0.3333, 0.4953], ["C", 0.5, 0.6667, 0.4953], ["C", 0.5, 0.1667, 0.4953], ["C", 0.6667, 0.5, 0.4953], ["C", 0.8333, 0.8333, 0.4953], ["C", 0.6667, 1.0, 0.4953], ["C", 0.8333, 0.3333, 0.4953], ["C", 0.0, 0.6667, 0.4953], ["C", 0.0, 0.1667, 0.4953], ["Si", 0.1667, 0.5, 0.4566], ["Si", 0.3333, 0.8333, 0.4566], ["Si", 0.1667, 1.0, 0.4566], ["Si", 0.3333, 0.3333, 0.4566], ["Si", 0.5, 0.6667, 0.4566], ["Si", 0.5, 0.1667, 0.4566], ["Si", 0.6667, 0.5, 0.4566], ["Si", 0.8333, 0.8333, 0.4566], ["Si", 0.6667, 1.0, 0.4566], ["Si", 0.8333, 0.3333, 0.4566], ["Si", 0.0, 0.6667, 0.4566], ["Si", 0.0, 0.1667, 0.4566], ["C", 0.1667, 0.6667, 0.4438], ["C", 0.3333, 0.0, 0.4438], ["C", 0.1667, 0.1667, 0.4438], ["C", 0.3333, 0.5, 0.4438], ["C", 0.5, 0.8333, 0.4438], ["C", 0.5, 0.3333, 0.4438], ["C", 0.6667, 0.6667, 0.4438], ["C", 0.8333, 0.0, 0.4438], ["C", 0.6667, 0.1667, 0.4438], ["C", 0.8333, 0.5, 0.4438], ["C", 0.0, 0.8333, 0.4438], ["C", 0.0, 0.3333, 0.4438], ["Si", 0.1667, 0.6667, 0.4052], ["Si", 0.3333, 0.0, 0.4052], ["Si", 0.1667, 0.1667, 0.4052], ["Si", 0.3333, 0.5, 0.4052], ["Si", 0.5, 0.8333, 0.4052], ["Si", 0.5, 0.3333, 0.4052], ["Si", 0.6667, 0.6667, 0.4052], ["Si", 0.8333, 0.0, 0.4052], ["Si", 0.6667, 0.1667, 0.4052], ["Si", 0.8333, 0.5, 0.4052], ["Si", 0.0, 0.8333, 0.4052], ["Si", 0.0, 0.3333, 0.4052], ["C", 1.0, 0.5, 0.3925], ["C", 0.1667, 0.8333, 0.3925], ["C", 0.0, 0.0, 0.3925], ["C", 0.1667, 0.3333, 0.3925], ["C", 0.3333, 0.6667, 0.3925], ["C", 0.3333, 0.1667, 0.3925], ["C", 0.5, 0.5, 0.3925], ["C", 0.6667, 0.8333, 0.3925], ["C", 0.5, 1.0, 0.3925], ["C", 0.6667, 0.3333, 0.3925], ["C", 0.8333, 0.6667, 0.3925], ["C", 0.8333, 0.1667, 0.3925], ["Si", 1.0, 0.5, 0.3538], ["Si", 0.1667, 0.8333, 0.3538], ["Si", 0.0, 0.0, 0.3538], ["Si", 0.1667, 0.3333, 0.3538], ["Si", 0.3333, 0.6667, 0.3538], ["Si", 0.3333, 0.1667, 0.3538], ["Si", 0.5, 0.5, 0.3538], ["Si", 0.6667, 0.8333, 0.3538], ["Si", 0.5, 1.0, 0.3538], ["Si", 0.6667, 0.3333, 0.3538], ["Si", 0.8333, 0.6667, 0.3538], ["Si", 0.8333, 0.1667, 0.3538], ["C", 0.1667, 0.6667, 0.341], ["C", 0.3333, 0.0, 0.341], ["C", 0.1667, 0.1667, 0.341], ["C", 0.3333, 0.5, 0.341], ["C", 0.5, 0.8333, 0.341], ["C", 0.5, 0.3333, 0.341], ["C", 0.6667, 0.6667, 0.341], ["C", 0.8333, 0.0, 0.341], ["C", 0.6667, 0.1667, 0.341], ["C", 0.8333, 0.5, 0.341], ["C", 0.0, 0.8333, 0.341], ["C", 0.0, 0.3333, 0.341], ["H", 0.1667, 0.6667, 0.3191], ["H", 0.3333, 0.0, 0.3191], ["H", 0.1667, 0.1667, 0.3191], ["H", 0.3333, 0.5, 0.3191], ["H", 0.5, 0.8333, 0.3191], ["H", 0.5, 0.3333, 0.3191], ["H", 0.6667, 0.6667, 0.3191], ["H", 0.8333, 0.0, 0.3191], ["H", 0.6667, 0.1667, 0.3191], ["H", 0.8333, 0.5, 0.3191], ["H", 0.0, 0.8333, 0.3191], ["H", 0.0, 0.3333, 0.3191], ["Si", 0.0016, 0.5057, 0.9984], ["Si", 0.1709, 0.8402, 0.9994], ["Si", 0.0012, 0.0062, 0.0013], ["Si", 0.1718, 0.3392, 0.0012], ["Si", 0.3341, 0.6716, 0.9995], ["Si", 0.3353, 0.1689, 0.9979], ["Si", 0.5025, 0.501, 0.9991], ["Si", 0.6699, 0.8372, 0.0007], ["Si", 0.5047, 0.0038, 0.9999], ["Si", 0.6703, 0.3387, 0.0009], ["Si", 0.8354, 0.671, 0.0002], ["Si", 0.8375, 0.1708, 0.9997], ["C", 0.1665, 0.6707, 0.0124], ["C", 0.3373, 0.0047, 0.0122], ["C", 0.1707, 0.1702, 0.0128], ["C", 0.3379, 0.5059, 0.0127], ["C", 0.5023, 0.8363, 0.0127], ["C", 0.5003, 0.3336, 0.0126], ["C", 0.6679, 0.669, 0.0127], ["C", 0.8352, 0.0049, 0.0135], ["C", 0.6711, 0.1707, 0.0127], ["C", 0.8368, 0.5049, 0.013], ["C", 0.003, 0.8386, 0.0126], ["C", 0.0022, 0.3385, 0.0122], ["Si", 0.1662, 0.6671, 0.0509], ["Si", 0.3341, 0.001, 0.0509], ["Si", 0.1679, 0.1672, 0.0513], ["Si", 0.3345, 0.5014, 0.0511], ["Si", 0.5001, 0.8336, 0.0512], ["Si", 0.4994, 0.3329, 0.051], ["Si", 0.6665, 0.6666, 0.0512], ["Si", 0.8335, 0.001, 0.0517], ["Si", 0.6674, 0.1671, 0.0513], ["Si", 0.8343, 0.501, 0.0513], ["Si", 0.0006, 0.834, 0.0513], ["Si", 0.0, 0.3345, 0.0511], ["C", 0.1667, 0.5, 0.0641], ["C", 0.3333, 0.8333, 0.0641], ["C", 0.1667, 1.0, 0.0641], ["C", 0.3333, 0.3333, 0.0641], ["C", 0.5, 0.6667, 0.0641], ["C", 0.5, 0.1667, 0.0641], ["C", 0.6667, 0.5, 0.0641], ["C", 0.8333, 0.8333, 0.0641], ["C", 0.6667, 1.0, 0.0641], ["C", 0.8333, 0.3333, 0.0641], ["C", 0.0, 0.6667, 0.0641], ["C", 0.0, 0.1667, 0.0641], ["Si", 0.1667, 0.5, 0.1028], ["Si", 0.3333, 0.8333, 0.1028], ["Si", 0.1667, 1.0, 0.1028], ["Si", 0.3333, 0.3333, 0.1028], ["Si", 0.5, 0.6667, 0.1028], ["Si", 0.5, 0.1667, 0.1028], ["Si", 0.6667, 0.5, 0.1028], ["Si", 0.8333, 0.8333, 0.1028], ["Si", 0.6667, 1.0, 0.1028], ["Si", 0.8333, 0.3333, 0.1028], ["Si", 0.0, 0.6667, 0.1028], ["Si", 0.0, 0.1667, 0.1028], ["C", 0.1667, 0.6667, 0.1157], ["C", 0.3333, 0.0, 0.1157], ["C", 0.1667, 0.1667, 0.1157], ["C", 0.3333, 0.5, 0.1157], ["C", 0.5, 0.8333, 0.1157], ["C", 0.5, 0.3333, 0.1157], ["C", 0.6667, 0.6667, 0.1157], ["C", 0.8333, 0.0, 0.1157], ["C", 0.6667, 0.1667, 0.1157], ["C", 0.8333, 0.5, 0.1157], ["C", 0.0, 0.8333, 0.1157], ["C", 0.0, 0.3333, 0.1157], ["Si", 0.1667, 0.6667, 0.1542], ["Si", 0.3333, 0.0, 0.1542], ["Si", 0.1667, 0.1667, 0.1542], ["Si", 0.3333, 0.5, 0.1542], ["Si", 0.5, 0.8333, 0.1542], ["Si", 0.5, 0.3333, 0.1542], ["Si", 0.6667, 0.6667, 0.1542], ["Si", 0.8333, 0.0, 0.1542], ["Si", 0.6667, 0.1667, 0.1542], ["Si", 0.8333, 0.5, 0.1542], ["Si", 0.0, 0.8333, 0.1542], ["Si", 0.0, 0.3333, 0.1542], ["C", 1.0, 0.5, 0.1669], ["C", 0.1667, 0.8333, 0.1669], ["C", 0.0, 0.0, 0.1669], ["C", 0.1667, 0.3333, 0.1669], ["C", 0.3333, 0.6667, 0.1669], ["C", 0.3333, 0.1667, 0.1669], ["C", 0.5, 0.5, 0.1669], ["C", 0.6667, 0.8333, 0.1669], ["C", 0.5, 1.0, 0.1669], ["C", 0.6667, 0.3333, 0.1669], ["C", 0.8333, 0.6667, 0.1669], ["C", 0.8333, 0.1667, 0.1669], ["Si", 1.0, 0.5, 0.2056], ["Si", 0.1667, 0.8333, 0.2056], ["Si", 0.0, 0.0, 0.2056], ["Si", 0.1667, 0.3333, 0.2056], ["Si", 0.3333, 0.6667, 0.2056], ["Si", 0.3333, 0.1667, 0.2056], ["Si", 0.5, 0.5, 0.2056], ["Si", 0.6667, 0.8333, 0.2056], ["Si", 0.5, 1.0, 0.2056], ["Si", 0.6667, 0.3333, 0.2056], ["Si", 0.8333, 0.6667, 0.2056], ["Si", 0.8333, 0.1667, 0.2056], ["C", 0.1667, 0.6667, 0.2185], ["C", 0.3333, 0.0, 0.2185], ["C", 0.1667, 0.1667, 0.2185], ["C", 0.3333, 0.5, 0.2185], ["C", 0.5, 0.8333, 0.2185], ["C", 0.5, 0.3333, 0.2185], ["C", 0.6667, 0.6667, 0.2185], ["C", 0.8333, 0.0, 0.2185], ["C", 0.6667, 0.1667, 0.2185], ["C", 0.8333, 0.5, 0.2185], ["C", 0.0, 0.8333, 0.2185], ["C", 0.0, 0.3333, 0.2185], ["H", 0.1667, 0.6667, 0.2403], ["H", 0.3333, 0.0, 0.2403], ["H", 0.1667, 0.1667, 0.2403], ["H", 0.3333, 0.5, 0.2403], ["H", 0.5, 0.8333, 0.2403], ["H", 0.5, 0.3333, 0.2403], ["H", 0.6667, 0.6667, 0.2403], ["H", 0.8333, 0.0, 0.2403], ["H", 0.6667, 0.1667, 0.2403], ["H", 0.8333, 0.5, 0.2403], ["H", 0.0, 0.8333, 0.2403], ["H", 0.0, 0.3333, 0.2403], ["O", 0.7939, 0.7899, 0.8323], ["Ge", 0.9463, 0.877, 0.8586], ["O", 0.3141, 0.9239, 0.6383], ["Ge", 0.5083, 0.5472, 0.7037], ["Sc", 0.4044, 0.8133, 0.879], ["Ge", 0.2142, 0.3506, 0.9348], ["Ge", 0.2767, 0.3531, 0.6674], ["O", 0.7918, 0.2021, 0.7622], ["O", 0.2394, 0.6538, 0.6349], ["O", 0.9735, 0.5147, 0.5921], ["Ge", 0.6532, 0.6801, 0.8597], ["O", 0.0002, 0.6938, 0.7383], ["O", 0.4701, 0.4781, 0.8119], ["O", 0.0405, 0.4568, 0.7378], ["O", 0.1359, 0.3691, 0.8707], ["Ge", 0.9228, 0.5609, 0.8135], ["Ge", 0.0695, 0.5708, 0.6516], ["Sc", 0.7919, 0.4763, 0.8786], ["O", 0.8129, 0.7313, 0.8796], ["O", 0.5041, 0.4855, 0.9662], ["O", 0.7392, 0.5188, 0.9195], ["O", 0.2025, 0.6663, 0.8836], ["O", 0.7689, 0.9085, 0.7343], ["Ge", 0.702, 0.0489, 0.782], ["O", 0.9724, 0.0436, 0.866], ["O", 0.5087, 0.3827, 0.7057], ["O", 0.3585, 0.3551, 0.917], ["O", 0.84, 0.1658, 0.9652], ["O", 0.9817, 0.8758, 0.7828], ["O", 0.236, 0.947, 0.7605], ["Ge", 0.3236, 0.0833, 0.6275], ["O", 0.9965, 0.9985, 0.5926], ["O", 0.6655, 0.6707, 0.6873], ["Ge", 0.8586, 0.6971, 0.9322], ["Ge", 0.1353, 0.0439, 0.6816], ["O", 0.5355, 0.7377, 0.8654], ["O", 0.1757, 0.8527, 0.9658], ["O", 0.8814, 0.8768, 0.9264], ["O", 0.0642, 0.5715, 0.6871], ["O", 0.5107, 0.708, 0.6407], ["O", 0.6782, 0.3458, 0.9676], ["Ge", 0.6974, 0.2573, 0.8252], ["Ge", 0.5605, 0.026, 0.9327], ["O", 0.1699, 0.8202, 0.5918], ["Ge", 0.9991, 0.2864, 0.6204], ["O", 0.4043, 0.8784, 0.9178], ["O", 0.6884, 0.2875, 0.8594], ["O", 0.6615, 0.3599, 0.5928], ["Ge", 0.4732, 0.3561, 0.8368], ["Sc", 0.125, 0.9816, 0.9372], ["Ge", 0.0721, 0.7915, 0.7686], ["O", 0.4946, 0.2196, 0.637], ["O", 0.8156, 0.8305, 0.6398], ["O", 0.8194, 0.9939, 0.7953], ["O", 0.8925, 0.1881, 0.7086], ["O", 0.3223, 0.6802, 0.9668], ["O", 0.0758, 0.1786, 0.9221], ["O", 0.9259, 0.1148, 0.6362], ["O", 0.6849, 0.933, 0.6793], ["Sc", 0.5108, 0.3422, 0.9419], ["Sc", 0.3544, 0.5456, 0.6218], ["O", 0.6541, 0.6992, 0.7776], ["O", 0.9945, 0.5061, 0.9644], ["Ge", 0.6053, 0.7849, 0.7491], ["O", 0.403, 0.9769, 0.8603], ["O", 0.154, 0.3571, 0.5948], ["O", 0.5913, 0.4899, 0.8612], ["Sc", 0.824, 0.3451, 0.9407], ["O", 0.5528, 0.8942, 0.7668], ["Ge", 0.2721, 0.0201, 0.8653], ["Sc", 0.1485, 0.2004, 0.8833], ["Ge", 0.5707, 0.3032, 0.7288], ["Ge", 0.5523, 0.3871, 0.6204], ["O", 0.344, 0.6812, 0.591], ["O", 0.4173, 0.4097, 0.6426], ["O", 0.4672, 0.9677, 0.5938], ["O", 0.8377, 0.6779, 0.5915], ["O", 0.7518, 0.3606, 0.722], ["O", 0.9256, 0.4275, 0.9015], ["Ge", 0.8521, 0.9601, 0.6147], ["Sc", 0.2002, 0.7029, 0.9405], ["O", 0.715, 0.5086, 0.6359], ["O", 0.8363, 0.6747, 0.9672], ["O", 0.942, 0.3963, 0.6383], ["O", 0.1851, 0.4942, 0.9237], ["O", 0.7853, 0.5878, 0.7974], ["O", 0.1806, 0.0822, 0.6468], ["Ge", 0.1051, 0.4824, 0.8907], ["O", 0.5475, 0.3817, 0.7595], ["O", 0.4773, 0.1124, 0.7289], ["O", 0.4892, 0.484, 0.5948], ["O", 0.2133, 0.956, 0.6984], ["O", 0.8634, 0.376, 0.8093], ["O", 0.0772, 0.6789, 0.795], ["O", 0.5668, 0.3078, 0.8131], ["O", 0.1738, 0.3436, 0.9685], ["Ge", 0.1014, 0.6253, 0.7207], ["O", 0.9557, 0.9584, 0.6919], ["O", 0.7135, 0.0105, 0.9225], ["O", 0.4863, 0.6217, 0.7347], ["O", 0.3309, 0.1671, 0.9638], ["O", 0.8585, 0.1935, 0.5933], ["O", 0.6339, 0.0857, 0.8118], ["O", 0.6849, 0.8508, 0.9675], ["Ge", 0.8152, 0.8297, 0.7955], ["O", 0.9186, 0.5903, 0.848], ["Ge", 0.6024, 0.4937, 0.7871], ["Ge", 0.8674, 0.5677, 0.6142], ["Ge", 0.8714, 0.2999, 0.732], ["O", 0.2158, 0.0466, 0.8974], ["O", 0.3482, 0.51, 0.6879], ["Ge", 0.8247, 0.9864, 0.9473], ["O", 0.2832, 0.7738, 0.7247], ["O", 0.1651, 0.3827, 0.6456], ["O", 0.5105, 0.0059, 0.9669], ["O", 0.3242, 0.21, 0.853], ["O", 0.6934, 0.872, 0.5934], ["O", 0.6104, 0.2053, 0.9235], ["O", 0.9942, 0.0152, 0.9675], ["Ge", 0.3061, 0.9522, 0.7274], ["Ge", 0.8275, 0.0041, 0.7024], ["O", 0.2101, 0.2231, 0.693], ["Ge", 0.3091, 0.8131, 0.6111], ["Ge", 0.663, 0.7795, 0.6601], ["O", 0.0401, 0.7602, 0.9224], ["O", 0.9962, 0.6731, 0.6391], ["O", 0.1107, 0.8948, 0.8477], ["O", 0.3181, 0.1515, 0.5943]]}, "structure_after_r2scan": {"lattice_angstrom": [[9.228, 5.328, 0.0], [-9.228, 5.328, 0.0], [0.0, 0.0, 48.986]], "sites_fractional": [["Si", 0.9914, 0.5008, 0.5592], ["Si", 0.1645, 0.8286, 0.5589], ["Si", 0.9968, 0.9967, 0.5591], ["Si", 0.1587, 0.333, 0.5607], ["Si", 0.334, 0.6657, 0.5574], ["Si", 0.3275, 0.1588, 0.5603], ["Si", 0.4967, 0.4936, 0.5603], ["Si", 0.6692, 0.8378, 0.56], ["Si", 0.4922, 0.9918, 0.5606], ["Si", 0.6626, 0.3338, 0.5593], ["Si", 0.8313, 0.6664, 0.5583], ["Si", 0.8345, 0.1697, 0.56], ["C", 0.1644, 0.663, 0.5462], ["C", 0.3298, 0.9968, 0.5464], ["C", 0.164, 0.1668, 0.5481], ["C", 0.3307, 0.4959, 0.5476], ["C", 0.501, 0.8327, 0.5463], ["C", 0.4939, 0.3277, 0.547], ["C", 0.6623, 0.6654, 0.5476], ["C", 0.8335, 0.0021, 0.5464], ["C", 0.6625, 0.1637, 0.5487], ["C", 0.8276, 0.4987, 0.5454], ["C", 0.9996, 0.8323, 0.5463], ["C", 0.9973, 0.3359, 0.5466], ["Si", 0.1659, 0.6658, 0.5079], ["Si", 0.3329, 0.9997, 0.5082], ["Si", 0.1662, 0.1669, 0.5087], ["Si", 0.3327, 0.4987, 0.5084], ["Si", 0.5009, 0.8338, 0.508], ["Si", 0.4987, 0.3321, 0.5083], ["Si", 0.6654, 0.6663, 0.5085], ["Si", 0.8333, 0.0005, 0.5081], ["Si", 0.6656, 0.1657, 0.5089], ["Si", 0.8323, 0.4996, 0.5077], ["Si", 0.0003, 0.8333, 0.508], ["Si", 0.9997, 0.3339, 0.5082], ["C", 0.1667, 0.5, 0.4953], ["C", 0.3333, 0.8333, 0.4953], ["C", 0.1667, 1.0, 0.4953], ["C", 0.3333, 0.3333, 0.4953], ["C", 0.5, 0.6667, 0.4953], ["C", 0.5, 0.1667, 0.4953], ["C", 0.6667, 0.5, 0.4953], ["C", 0.8333, 0.8333, 0.4953], ["C", 0.6667, 1.0, 0.4953], ["C", 0.8333, 0.3333, 0.4953], ["C", 0.0, 0.6667, 0.4953], ["C", 0.0, 0.1667, 0.4953], ["Si", 0.1667, 0.5, 0.4566], ["Si", 0.3333, 0.8333, 0.4566], ["Si", 0.1667, 1.0, 0.4566], ["Si", 0.3333, 0.3333, 0.4566], ["Si", 0.5, 0.6667, 0.4566], ["Si", 0.5, 0.1667, 0.4566], ["Si", 0.6667, 0.5, 0.4566], ["Si", 0.8333, 0.8333, 0.4566], ["Si", 0.6667, 1.0, 0.4566], ["Si", 0.8333, 0.3333, 0.4566], ["Si", 0.0, 0.6667, 0.4566], ["Si", 0.0, 0.1667, 0.4566], ["C", 0.1667, 0.6667, 0.4438], ["C", 0.3333, 0.0, 0.4438], ["C", 0.1667, 0.1667, 0.4438], ["C", 0.3333, 0.5, 0.4438], ["C", 0.5, 0.8333, 0.4438], ["C", 0.5, 0.3333, 0.4438], ["C", 0.6667, 0.6667, 0.4438], ["C", 0.8333, 0.0, 0.4438], ["C", 0.6667, 0.1667, 0.4438], ["C", 0.8333, 0.5, 0.4438], ["C", 0.0, 0.8333, 0.4438], ["C", 0.0, 0.3333, 0.4438], ["Si", 0.1667, 0.6667, 0.4052], ["Si", 0.3333, 0.0, 0.4052], ["Si", 0.1667, 0.1667, 0.4052], ["Si", 0.3333, 0.5, 0.4052], ["Si", 0.5, 0.8333, 0.4052], ["Si", 0.5, 0.3333, 0.4052], ["Si", 0.6667, 0.6667, 0.4052], ["Si", 0.8333, 0.0, 0.4052], ["Si", 0.6667, 0.1667, 0.4052], ["Si", 0.8333, 0.5, 0.4052], ["Si", 0.0, 0.8333, 0.4052], ["Si", 0.0, 0.3333, 0.4052], ["C", 1.0, 0.5, 0.3925], ["C", 0.1667, 0.8333, 0.3925], ["C", 0.0, 0.0, 0.3925], ["C", 0.1667, 0.3333, 0.3925], ["C", 0.3333, 0.6667, 0.3925], ["C", 0.3333, 0.1667, 0.3925], ["C", 0.5, 0.5, 0.3925], ["C", 0.6667, 0.8333, 0.3925], ["C", 0.5, 1.0, 0.3925], ["C", 0.6667, 0.3333, 0.3925], ["C", 0.8333, 0.6667, 0.3925], ["C", 0.8333, 0.1667, 0.3925], ["Si", 1.0, 0.5, 0.3538], ["Si", 0.1667, 0.8333, 0.3538], ["Si", 0.0, 0.0, 0.3538], ["Si", 0.1667, 0.3333, 0.3538], ["Si", 0.3333, 0.6667, 0.3538], ["Si", 0.3333, 0.1667, 0.3538], ["Si", 0.5, 0.5, 0.3538], ["Si", 0.6667, 0.8333, 0.3538], ["Si", 0.5, 1.0, 0.3538], ["Si", 0.6667, 0.3333, 0.3538], ["Si", 0.8333, 0.6667, 0.3538], ["Si", 0.8333, 0.1667, 0.3538], ["C", 0.1667, 0.6667, 0.341], ["C", 0.3333, 0.0, 0.341], ["C", 0.1667, 0.1667, 0.341], ["C", 0.3333, 0.5, 0.341], ["C", 0.5, 0.8333, 0.341], ["C", 0.5, 0.3333, 0.341], ["C", 0.6667, 0.6667, 0.341], ["C", 0.8333, 0.0, 0.341], ["C", 0.6667, 0.1667, 0.341], ["C", 0.8333, 0.5, 0.341], ["C", 0.0, 0.8333, 0.341], ["C", 0.0, 0.3333, 0.341], ["H", 0.1667, 0.6667, 0.3191], ["H", 0.3333, 0.0, 0.3191], ["H", 0.1667, 0.1667, 0.3191], ["H", 0.3333, 0.5, 0.3191], ["H", 0.5, 0.8333, 0.3191], ["H", 0.5, 0.3333, 0.3191], ["H", 0.6667, 0.6667, 0.3191], ["H", 0.8333, 0.0, 0.3191], ["H", 0.6667, 0.1667, 0.3191], ["H", 0.8333, 0.5, 0.3191], ["H", 0.0, 0.8333, 0.3191], ["H", 0.0, 0.3333, 0.3191], ["Si", 0.0016, 0.5024, 0.9993], ["Si", 0.1703, 0.8372, 0.9997], ["Si", 0.0005, 0.0029, 0.0014], ["Si", 0.1713, 0.3358, 0.0012], ["Si", 0.3342, 0.6684, 0.9997], ["Si", 0.3347, 0.1658, 0.9981], ["Si", 0.5023, 0.4984, 0.999], ["Si", 0.6692, 0.834, 0.0006], ["Si", 0.5045, 0.0009, 0.9994], ["Si", 0.67, 0.3353, 0.0012], ["Si", 0.8343, 0.6674, 0.0], ["Si", 0.837, 0.1678, 0.0003], ["C", 0.1668, 0.6684, 0.0125], ["C", 0.3373, 0.0018, 0.012], ["C", 0.1697, 0.1673, 0.0126], ["C", 0.3374, 0.5027, 0.0125], ["C", 0.5022, 0.834, 0.0125], ["C", 0.5004, 0.3315, 0.0125], ["C", 0.6677, 0.6665, 0.0125], ["C", 0.8347, 0.0017, 0.0134], ["C", 0.6701, 0.1676, 0.0127], ["C", 0.8363, 0.5023, 0.0129], ["C", 0.002, 0.8355, 0.0124], ["C", 0.0026, 0.3358, 0.0124], ["Si", 0.1662, 0.6668, 0.0512], ["Si", 0.3342, 0.0006, 0.0509], ["Si", 0.1677, 0.1666, 0.0513], ["Si", 0.3346, 0.5009, 0.0512], ["Si", 0.5001, 0.8332, 0.0512], ["Si", 0.4994, 0.3324, 0.0511], ["Si", 0.6663, 0.6661, 0.0512], ["Si", 0.8334, 0.0004, 0.0518], ["Si", 0.6671, 0.1664, 0.0513], ["Si", 0.8341, 0.5006, 0.0514], ["Si", 0.0003, 0.8334, 0.0513], ["Si", 0.0001, 0.3339, 0.0513], ["C", 0.1667, 0.5, 0.0641], ["C", 0.3333, 0.8333, 0.0641], ["C", 0.1667, 1.0, 0.0641], ["C", 0.3333, 0.3333, 0.0641], ["C", 0.5, 0.6667, 0.0641], ["C", 0.5, 0.1667, 0.0641], ["C", 0.6667, 0.5, 0.0641], ["C", 0.8333, 0.8333, 0.0641], ["C", 0.6667, 1.0, 0.0641], ["C", 0.8333, 0.3333, 0.0641], ["C", 0.0, 0.6667, 0.0641], ["C", 0.0, 0.1667, 0.0641], ["Si", 0.1667, 0.5, 0.1028], ["Si", 0.3333, 0.8333, 0.1028], ["Si", 0.1667, 1.0, 0.1028], ["Si", 0.3333, 0.3333, 0.1028], ["Si", 0.5, 0.6667, 0.1028], ["Si", 0.5, 0.1667, 0.1028], ["Si", 0.6667, 0.5, 0.1028], ["Si", 0.8333, 0.8333, 0.1028], ["Si", 0.6667, 1.0, 0.1028], ["Si", 0.8333, 0.3333, 0.1028], ["Si", 0.0, 0.6667, 0.1028], ["Si", 0.0, 0.1667, 0.1028], ["C", 0.1667, 0.6667, 0.1157], ["C", 0.3333, 0.0, 0.1157], ["C", 0.1667, 0.1667, 0.1157], ["C", 0.3333, 0.5, 0.1157], ["C", 0.5, 0.8333, 0.1157], ["C", 0.5, 0.3333, 0.1157], ["C", 0.6667, 0.6667, 0.1157], ["C", 0.8333, 0.0, 0.1157], ["C", 0.6667, 0.1667, 0.1157], ["C", 0.8333, 0.5, 0.1157], ["C", 0.0, 0.8333, 0.1157], ["C", 0.0, 0.3333, 0.1157], ["Si", 0.1667, 0.6667, 0.1542], ["Si", 0.3333, 0.0, 0.1542], ["Si", 0.1667, 0.1667, 0.1542], ["Si", 0.3333, 0.5, 0.1542], ["Si", 0.5, 0.8333, 0.1542], ["Si", 0.5, 0.3333, 0.1542], ["Si", 0.6667, 0.6667, 0.1542], ["Si", 0.8333, 0.0, 0.1542], ["Si", 0.6667, 0.1667, 0.1542], ["Si", 0.8333, 0.5, 0.1542], ["Si", 0.0, 0.8333, 0.1542], ["Si", 0.0, 0.3333, 0.1542], ["C", 1.0, 0.5, 0.1669], ["C", 0.1667, 0.8333, 0.1669], ["C", 0.0, 0.0, 0.1669], ["C", 0.1667, 0.3333, 0.1669], ["C", 0.3333, 0.6667, 0.1669], ["C", 0.3333, 0.1667, 0.1669], ["C", 0.5, 0.5, 0.1669], ["C", 0.6667, 0.8333, 0.1669], ["C", 0.5, 1.0, 0.1669], ["C", 0.6667, 0.3333, 0.1669], ["C", 0.8333, 0.6667, 0.1669], ["C", 0.8333, 0.1667, 0.1669], ["Si", 1.0, 0.5, 0.2056], ["Si", 0.1667, 0.8333, 0.2056], ["Si", 0.0, 0.0, 0.2056], ["Si", 0.1667, 0.3333, 0.2056], ["Si", 0.3333, 0.6667, 0.2056], ["Si", 0.3333, 0.1667, 0.2056], ["Si", 0.5, 0.5, 0.2056], ["Si", 0.6667, 0.8333, 0.2056], ["Si", 0.5, 1.0, 0.2056], ["Si", 0.6667, 0.3333, 0.2056], ["Si", 0.8333, 0.6667, 0.2056], ["Si", 0.8333, 0.1667, 0.2056], ["C", 0.1667, 0.6667, 0.2185], ["C", 0.3333, 0.0, 0.2185], ["C", 0.1667, 0.1667, 0.2185], ["C", 0.3333, 0.5, 0.2185], ["C", 0.5, 0.8333, 0.2185], ["C", 0.5, 0.3333, 0.2185], ["C", 0.6667, 0.6667, 0.2185], ["C", 0.8333, 0.0, 0.2185], ["C", 0.6667, 0.1667, 0.2185], ["C", 0.8333, 0.5, 0.2185], ["C", 0.0, 0.8333, 0.2185], ["C", 0.0, 0.3333, 0.2185], ["H", 0.1667, 0.6667, 0.2403], ["H", 0.3333, 0.0, 0.2403], ["H", 0.1667, 0.1667, 0.2403], ["H", 0.3333, 0.5, 0.2403], ["H", 0.5, 0.8333, 0.2403], ["H", 0.5, 0.3333, 0.2403], ["H", 0.6667, 0.6667, 0.2403], ["H", 0.8333, 0.0, 0.2403], ["H", 0.6667, 0.1667, 0.2403], ["H", 0.8333, 0.5, 0.2403], ["H", 0.0, 0.8333, 0.2403], ["H", 0.0, 0.3333, 0.2403], ["O", 0.7893, 0.7589, 0.8327], ["Ge", 0.9386, 0.854, 0.8597], ["O", 0.3225, 0.908, 0.6385], ["Ge", 0.5021, 0.5039, 0.7023], ["Sc", 0.4044, 0.7914, 0.8788], ["Ge", 0.2138, 0.3363, 0.935], ["Ge", 0.2618, 0.3185, 0.6661], ["O", 0.7939, 0.1641, 0.762], ["O", 0.2264, 0.6314, 0.6341], ["O", 0.9693, 0.5071, 0.5922], ["Ge", 0.6472, 0.6474, 0.8599], ["O", 0.9935, 0.6438, 0.74], ["O", 0.4642, 0.4336, 0.8097], ["O", 0.0396, 0.4134, 0.7356], ["O", 0.1284, 0.3483, 0.8711], ["Ge", 0.9163, 0.5205, 0.8158], ["Ge", 0.0562, 0.5479, 0.6502], ["Sc", 0.7755, 0.4289, 0.8805], ["O", 0.8055, 0.7098, 0.8803], ["O", 0.5031, 0.4808, 0.966], ["O", 0.7292, 0.5042, 0.919], ["O", 0.2014, 0.6478, 0.8823], ["O", 0.7763, 0.8632, 0.7341], ["Ge", 0.7032, 0.0085, 0.7813], ["O", 0.9713, 0.0238, 0.8656], ["O", 0.5046, 0.3404, 0.706], ["O", 0.357, 0.3413, 0.9168], ["O", 0.8399, 0.1642, 0.9658], ["O", 0.9812, 0.8327, 0.7833], ["O", 0.2327, 0.8992, 0.7605], ["Ge", 0.3308, 0.0648, 0.6255], ["O", 0.9927, 0.9888, 0.5925], ["O", 0.6569, 0.6265, 0.6853], ["Ge", 0.8523, 0.6804, 0.9316], ["Ge", 0.1365, 0.0083, 0.6797], ["O", 0.5268, 0.7029, 0.8648], ["O", 0.1718, 0.8437, 0.9658], ["O", 0.88, 0.8626, 0.9261], ["O", 0.0503, 0.5432, 0.6862], ["O", 0.4968, 0.6786, 0.6416], ["O", 0.6787, 0.3386, 0.9677], ["Ge", 0.6917, 0.213, 0.826], ["Ge", 0.5642, 0.0174, 0.932], ["O", 0.17, 0.8157, 0.5923], ["Ge", 0.989, 0.2657, 0.6198], ["O", 0.415, 0.8701, 0.9162], ["O", 0.6853, 0.2418, 0.8604], ["O", 0.6645, 0.3591, 0.5925], ["Ge", 0.4686, 0.3198, 0.8359], ["Sc", 0.1214, 0.9637, 0.9379], ["Ge", 0.0698, 0.7456, 0.7696], ["O", 0.4973, 0.2055, 0.6359], ["O", 0.8097, 0.8093, 0.6392], ["O", 0.8193, 0.9508, 0.7938], ["O", 0.8966, 0.1415, 0.7092], ["O", 0.3206, 0.673, 0.9669], ["O", 0.0746, 0.165, 0.9221], ["O", 0.9171, 0.094, 0.6359], ["O", 0.6782, 0.8883, 0.6812], ["Sc", 0.5122, 0.3371, 0.9426], ["Sc", 0.3393, 0.5204, 0.6209], ["O", 0.654, 0.6573, 0.777], ["O", 0.997, 0.5017, 0.9648], ["Ge", 0.6089, 0.7441, 0.7477], ["O", 0.3934, 0.9495, 0.8593], ["O", 0.1487, 0.3463, 0.5949], ["O", 0.5867, 0.4573, 0.8599], ["Sc", 0.8242, 0.3263, 0.9429], ["O", 0.5567, 0.8544, 0.7653], ["Ge", 0.2636, 0.9922, 0.866], ["Sc", 0.1455, 0.1824, 0.8836], ["Ge", 0.571, 0.2607, 0.728], ["Ge", 0.5433, 0.3715, 0.6192], ["O", 0.3442, 0.671, 0.5912], ["O", 0.4016, 0.3814, 0.6413], ["O", 0.4615, 0.96, 0.5933], ["O", 0.8357, 0.6731, 0.5913], ["O", 0.7486, 0.3098, 0.72], ["O", 0.925, 0.4085, 0.9031], ["Ge", 0.8453, 0.9405, 0.6142], ["Sc", 0.1817, 0.6758, 0.9427], ["O", 0.7023, 0.4996, 0.6352], ["O", 0.8336, 0.6655, 0.9669], ["O", 0.9305, 0.3732, 0.6378], ["O", 0.186, 0.4812, 0.9236], ["O", 0.7807, 0.5526, 0.7998], ["O", 0.1815, 0.053, 0.6453], ["Ge", 0.1034, 0.466, 0.8909], ["O", 0.5665, 0.3437, 0.7596], ["O", 0.4734, 0.0702, 0.73], ["O", 0.4815, 0.4723, 0.5944], ["O", 0.2159, 0.9246, 0.6981], ["O", 0.8568, 0.3369, 0.8102], ["O", 0.0712, 0.6359, 0.7969], ["O", 0.5628, 0.2646, 0.8141], ["O", 0.171, 0.3367, 0.9683], ["Ge", 0.095, 0.5839, 0.7197], ["O", 0.9574, 0.9139, 0.6909], ["O", 0.7227, 0.0082, 0.9225], ["O", 0.4893, 0.5794, 0.7342], ["O", 0.3304, 0.1627, 0.964], ["O", 0.8527, 0.1822, 0.5931], ["O", 0.635, 0.045, 0.8112], ["O", 0.6835, 0.8451, 0.9673], ["Ge", 0.8138, 0.7855, 0.7957], ["O", 0.9059, 0.5457, 0.8503], ["Ge", 0.6035, 0.4586, 0.7862], ["Ge", 0.8546, 0.5537, 0.6132], ["Ge", 0.871, 0.2549, 0.731], ["O", 0.2123, 0.0264, 0.8978], ["O", 0.3379, 0.4676, 0.689], ["Ge", 0.8262, 0.9738, 0.9471], ["O", 0.2769, 0.7319, 0.7239], ["O", 0.1525, 0.3579, 0.6459], ["O", 0.5109, 0.0026, 0.9661], ["O", 0.3171, 0.1814, 0.8527], ["O", 0.6872, 0.8601, 0.5934], ["O", 0.6169, 0.1983, 0.9227], ["O", 0.9918, 0.007, 0.9672], ["Ge", 0.3019, 0.9108, 0.727], ["Ge", 0.8296, 0.9581, 0.7019], ["O", 0.2008, 0.1854, 0.6913], ["Ge", 0.3063, 0.7973, 0.6105], ["Ge", 0.6538, 0.7416, 0.659], ["O", 0.0337, 0.7403, 0.9226], ["O", 0.9817, 0.6513, 0.6394], ["O", 0.0999, 0.8641, 0.8493], ["O", 0.3224, 0.1475, 0.5942]]}, "definitions": "The barrier for holes is the channel's valence edge less the insulator's, and that for electrons is the insulator's conduction edge less the channel's. By our own rule, the glass's valence edge passes over one filled level for every 20 anions, which in oxides usually puts it 0.2 to 0.7 eV under the highest, and with nitrogen can put it further. Its conduction edge passes over up to as many empty levels that are spread over fewer than ten atoms.", "run_times": ["r²SCAN and HSE06 on the channel's crystal (8 atoms): 8 s on 16 vCPUs (Intel Xeon).", "melt, quench and vibrations of the glass with PET-MAD, 6 runs (116 atoms): 2,376 to 3,223 s each on 4 vCPUs (AMD EPYC).", "r²SCAN relaxation of the glass in the DFT code, 6 runs (116 atoms): 226 to 711 s each on 16 vCPUs (AMD EPYC, Intel Xeon).", "levels of the glass in the DFT code, once with HSE06 and twice with dielectric-dependent PBE0, 6 runs (116 atoms): 438 to 780 s each on 16 vCPUs (AMD EPYC).", "melt and quench of the insulator on the channel with PET-MAD, 10 runs (296 atoms): 1,007 to 4,465 s each on 16 vCPUs (AMD EPYC, Intel Xeon).", "r²SCAN relaxation of the stack in the DFT code, 10 runs (392 atoms): 260 to 508 s each on 16 vCPUs (AMD EPYC, Intel Xeon)."]}